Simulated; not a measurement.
{"film": "amorphous InGaZnO₄", "defect": "an oxygen vacancy", "method": "Plane-wave PAW DFT in VASP 6.6.1, with the potentials In_d, Ga_d_GW, Zn, O and H, at 450 eV, in a periodic amorphous cell of about 72 metal atoms, made self-consistent at the one k-point (¼, ¼, ¼). Each run begins with a rough one in PBEsol, which in a charged cell gives a BRMIX warning, as it starts from neutral atoms. Every run is a single point at a structure that r²SCAN relaxed in our DFT code, in a cell that a learned potential had quenched. A defect's structure is a minimum from a search about one site. It needn't be the lowest there, nor its charge the stable one. The cell has one defect for about 100 O, and a uniform background cancels any charge. Its O are matched to the perfect film's by the least movement, which also names any vacant site, and a distance from the defect is from the nearest of that site and its H. r²SCAN and LAK are meta-GGAs, and HSE06 is a screened hybrid. A quadrupole coupling, as NMR sees it, is C_Q = eQV_zz/h, where V_zz is the largest principal value in size of the electric field gradient at the nucleus, with the atoms at rest and no spin. η is that tensor's asymmetry, from 0 to 1, and near 1 the sign of C_Q means little. Q is 2.85783 for ²H, −25.58 for ¹⁷O, 772 for ¹¹⁵In, 107 for ⁷¹Ga and 122 for ⁶⁷Zn, in mb (Pyykkö, Mol. Phys. 116, 1328, 2018), the last good to 8%. The cores are frozen, so their polarisation is left out. The atoms described are any H, any hydroxyl's O, the nearest metal to any H on metal and, where electrons are trapped, the nearby metal or pair of metals whose spheres gain most s electrons in r²SCAN. Beside an H, those must also match the metals that hold the electrons in our DFT code. If that leaves no O or no metal, the most changed one is added, which is that within 4 Å whose 1s level the defect moves most, up or down. In, Ga and Zn count as bonded to O within 2.65, 2.35 and 2.5 Å, and to H within 2.45, 2.2 and 2.25, and H to O within 1.3.", "film's_making": "The film is modelled by 8 cubic, periodic and stoichiometric cells of 168 atoms, with no surface and no hydrogen of their own. A learned potential cooled each from a melt, at 10 K/ps from 1,900 to 700 K, at no pressure. r²SCAN relaxed the cells to zero pressure, though a cube keeps a shear stress of about 1 GPa, and aged them: it put a vacancy (neutral, and +2) or a proton at each O, or a hydride beside each metal atom, relaxed, undid that and relaxed again, and kept any form that was over 0.04 eV lower with no O–O or metal–metal bond. A wider search can still find lower ones. A sputtered or ALD film isn't made so, and its structure may differ.", "known_errors": "Against PySCF's r²SCAN with all electrons in 11 small molecules, the gradients at In, Ga and Zn were on average 10 to 12% too small with the usual potentials, and 2 to 4% with semicore ones, which free the next s and p shells. With either they were about 4% too small at O, and 3% too large at H. In four cells of amorphous InGaZnO₄, semicore potentials raised In's by 10%, Ga's by 9% and Zn's by 4%. No value here is corrected for that. In five defects' cells with the usual potentials, a cutoff of 600 eV or four k-points moved an element's in r²SCAN by under 1% on average. No larger cell was tried, and no second code has repeated a film.", "lab_check": "Against seven measured couplings of Zn, Ga and O in crystalline oxides and hydroxides, r²SCAN's median miss was 20%, which misses our bar of 15%, LAK's 20% and HSE06's 18%. r²SCAN's were 20 to 26% too small at three Ga, 43% at the one Zn, and up to 17% too large at three O. With semicore potentials, which we tried afterwards, its median miss was 18%. We found none at In or H, or in a film.", "series": "Quadrupole couplings: oxygen vacancies in amorphous InGaZnO₄", "cell": {"name": "cell 1, site 97", "atoms_with_no_defect": "In24 Ga24 Zn24 O96", "side_Å": 12.93, "film's_density_g/cm³": 5.84}, "charge": "0", "metals_about_the_vacant_site_in_the_perfect_film": "InGa2Zn", "atoms_within_4_Å_of_the_defect_or_described_below,_by_their_numbers_in_this_cell,_xyz_in_Å": "the vacant site: 0.00 0.00 0.00; In 6: -1.06 -0.25 -1.20; Zn 66: -0.86 1.62 0.68; Ga 32: 0.37 -1.69 1.44; O 103: -0.75 -2.27 -0.07; Ga 30: 2.20 -0.57 -1.14; O 104: 0.76 -1.35 -2.06; O 74: 2.64 0.67 0.20; O 128: 1.83 -2.06 0.29; Ga 45: 1.86 1.00 1.86; O 134: 1.02 -0.43 2.63; O 152: -2.08 0.74 1.94; O 90: 0.89 2.49 1.41; O 141: -3.22 -0.36 -0.77; O 142: -1.38 0.81 -3.01; Zn 57: 0.79 -3.27 -0.95; O 148: -1.88 2.98 -0.25; O 80: 2.57 0.72 -2.51; Ga 28: -3.52 -0.10 1.10; O 149: 1.00 3.31 -1.36; O 146: -0.65 -2.67 2.57", "about_this_form": ["In r²SCAN this form's highest filled level lies 0.3 to 0.7 eV under the conduction edge. ", "The perfect film here is a lower form of the cell, to which the search for this defect led."], "nuclei": [{"nucleus": "¹⁷O of atom 103", "is": "the most changed O within 4 Å", "neighbours_(and_how_many_O_each_metal_has)": "Ga at 1.97 Å (4 O), Zn at 2.03 Å (5 O), In at 2.09 Å (5 O), In at 2.33 Å (4 O)", "from_the_defect_Å": 2.39, "in_the_perfect_film": "Zn at 1.96 Å (5 O), In at 2.04 Å (5 O), In at 2.13 Å (6 O)", "moved_from_there_Å": 0.74, "in_the_perfect_film_in_r²SCAN": {"C_Q_MHz": 4.03, "η": 0.42}, "C_Q_MHz": {"r²SCAN": -1.78, "LAK": -1.75, "HSE06": -1.67}, "η": {"r²SCAN": 0.88, "LAK": 0.91, "HSE06": 0.91}}, {"nucleus": "¹¹⁵In of atom 6", "is": "a metal with a share of the trapped electrons", "neighbours": "O at 2.13, 2.20, 2.29 and 2.33 Å; nearest metal Zn at 2.66 Å", "from_the_defect_Å": 1.62, "in_the_perfect_film": "O at 2.10, 2.13, 2.13, 2.23, 2.25 and 2.36 Å; nearest metal Ga at 3.24 Å", "moved_from_there_Å": 0.75, "s_electrons_gained_in_r²SCAN": 0.17, "in_the_perfect_film_in_r²SCAN": {"C_Q_MHz": 227, "η": 0.51}, "C_Q_MHz": {"r²SCAN": -140, "LAK": -149, "HSE06": -158}, "η": {"r²SCAN": 0.54, "LAK": 0.44, "HSE06": 0.49}}, {"nucleus": "⁶⁷Zn of atom 66", "is": "a metal with a share of the trapped electrons", "neighbours": "O at 1.94, 1.96 and 2.09 Å; nearest metal In at 2.66 Å", "from_the_defect_Å": 1.96, "in_the_perfect_film": "O at 1.91, 1.95, 2.00 and 2.08 Å; nearest metal Ga at 3.07 Å", "moved_from_there_Å": 0.07, "s_electrons_gained_in_r²SCAN": 0.06, "in_the_perfect_film_in_r²SCAN": {"C_Q_MHz": 20.0, "η": 0.66}, "C_Q_MHz": {"r²SCAN": 13.3, "LAK": 12.7, "HSE06": 12.5}, "η": {"r²SCAN": 0.71, "LAK": 0.71, "HSE06": 0.76}}], "other_atoms_within_4_Å": {"columns": "the atom (and its neighbours), its distance from the defect in Å, C_Q in MHz in the perfect film in r²SCAN, the same here in r²SCAN, LAK and HSE06, and η here in r²SCAN", "rows": ["Ga 32 (4 O) 2.25 -19.8 39.2 39.2 40.3 0.12", "Ga 30 (5 O, was 6 O) 2.54 24.9 -17.3 -17.5 -18.0 0.85", "O 104 (In2GaZn) 2.58 4.19 4.70 4.51 4.74 0.76", "O 74 (Ga3) 2.73 4.99 5.63 5.33 5.80 0.23", "O 128 (Ga3Zn) 2.77 -3.02 -3.21 -3.06 -3.32 0.66", "Ga 45 (4 O) 2.82 12.7 13.1 13.1 13.7 0.44", "O 134 (InGa2) 2.85 5.29 5.65 5.26 5.88 0.11", "O 152 (InGaZn) 2.93 4.62 4.69 4.34 4.86 0.17", "O 90 (InGaZn2) 3.00 2.61 2.60 2.48 2.73 0.41", "O 141 (In3Ga) 3.33 2.27 1.72 1.62 1.73 0.28", "O 142 (InGaZn) 3.41 5.35 5.19 4.84 5.43 0.31", "Zn 57 (5 O) 3.49 -10.3 -17.4 -17.8 -17.9 0.68", "O 148 (InGaZn) 3.53 5.45 5.61 5.27 5.84 0.46", "O 80 (InGa2) 3.66 5.06 4.87 4.58 5.08 0.53", "Ga 28 (5 O) 3.69 -14.7 -14.7 -14.8 -15.4 0.67", "O 149 (InGa2) 3.72 5.81 5.98 5.66 6.20 0.24", "O 146 (InGaZn) 3.77 5.26 -4.42 -4.16 -4.55 0.91"]}, "run_times": ["r²SCAN ground state, with core levels and field gradients, in VASP, 2 runs (167 to 168 atoms): 572 to 916 s each on 16 vCPUs (Intel Xeon).", "LAK ground state, with core levels and field gradients, in VASP (167 atoms): 848 s on 16 vCPUs (AMD EPYC).", "HSE06 ground state, with core levels and field gradients, in VASP (167 atoms): 3,332 s on 16 vCPUs (Intel Xeon)."]}